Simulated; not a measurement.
{"formula": "Ca7NbSi2N9", "space_group": "P2_1/m", "property": "Seebeck coefficient against doping and temperature", "of": {"carriers": "electrons"}, "method": {"name": "Boltzmann equation at a constant relaxation time, on r²SCAN's bands with spin–orbit coupling", "program": "The DFT code and BoltzTraP2 26.3.1", "known_error": "In our only tests with gaps over 1 eV in r²SCAN, on three oxides and TiCoSb, whose gaps reach 2.2 eV, it fell short of all 14 measured coefficients, typically by a third. Our checks add no k-points between the lines that a note describes, so a value can occasionally be off by several times what they show, above all where many bands cross near an edge, as in a supercell."}, "notes": ["Each mass is that of one parabolic band with as many electrons and the same conductivity or Seebeck coefficient.", "The values without an axis are for grains of all orientations side by side. In so low a symmetry the axes are the conductivity's principal ones, which are found anew at each doping and temperature.", "While one sign of carrier conducts, the coefficient depends on how the relaxation time changes with energy, and not on its length. The second set of values has scattering in proportion to the density of states, which in doped crystals missed measurements by more, nearly always falling short, and sometimes had the wrong sign.", "The highest power factor is sought among the dopings of 10¹⁷ to 10²¹ per cm³ that give the coefficient the carriers' own sign, and leave the Fermi level within 0.5 eV of the gap.", "Doping only moves the Fermi level in the static crystal's bands, which is crude at 10²¹ per cm³. Phonon drag and polarons are left out, and whether the crystal can be so doped or so heated isn't calculated.", "The remaining notes are on the crystal's structure and ground state.", "The gap in r²SCAN is typically 20 to 30% too narrow, by our tests."], "structure": {"cell": {"a": 6.022, "b": 9.885, "c": 8.964, "beta": 92}, "sites": [["Ca", "2e", 0.0902, 0.25, 0.1987], ["Ca", "4f", 0.0691, 0.5781, 0.1691], ["Ca", "4f", 0.2488, 0.078, 0.5049], ["Ca", "4f", 0.4321, 0.5558, 0.8336], ["Nb", "2e", 0.7204, 0.25, 0.438], ["Si", "2e", 0.324, 0.25, 0.938], ["Si", "2e", 0.5411, 0.25, 0.7223], ["N", "2e", 0.2467, 0.25, 0.7412], ["N", "2e", 0.4431, 0.25, 0.3332], ["N", "2e", 0.62, 0.25, 0.9158], ["N", "4f", 0.1155, 0.5986, 0.6575], ["N", "4f", 0.2327, 0.1007, 0.0181], ["N", "4f", 0.3664, 0.6098, 0.3695]], "relaxed_in": "r²SCAN", "starting_structure": "a calculated one from the Materials Project"}, "values": {"net_doping_per_cm3": [1e+18, 1e+19, 1e+20, 1e+21], "seebeck_coefficient_microvolt_per_K": {"300 K": [-483, -288, -117, -21], "600 K": [-574, -376, -188, -42], "900 K": [-624, -426, -232, -67]}, "seebeck_coefficient_with_scattering_by_density_of_states_microvolt_per_K": {"300 K": [-434, -240, -79, -6], "600 K": [-521, -324, -139, -5], "900 K": [-570, -372, -180, -16]}, "seebeck_coefficient_by_axis_microvolt_per_K": {"best conducting": {"300 K": [-484, -288, -118, -25], "600 K": [-576, -378, -191, -47], "900 K": [-627, -429, -236, -68]}, "second": {"300 K": [-484, -288, -117, -16], "600 K": [-569, -372, -182, -35], "900 K": [-616, -418, -224, -66]}, "third": {"300 K": [-480, -285, -115, -2], "600 K": [-571, -373, -185, -23], "900 K": [-621, -423, -229, -64]}}, "conductivity_over_relaxation_time_1e18_per_ohm_m_s": {"300 K": [0.038, 0.38, 3.6, 25], "600 K": [0.035, 0.35, 3.3, 23], "900 K": [0.031, 0.31, 2.9, 20]}, "conductivity_over_relaxation_time_by_axis_1e18_per_ohm_m_s": {"best conducting": {"300 K": [0.072, 0.71, 6.9, 51], "600 K": [0.067, 0.66, 6.4, 47], "900 K": [0.06, 0.59, 5.7, 40]}, "second": {"300 K": [0.03, 0.3, 2.8, 17], "600 K": [0.027, 0.27, 2.6, 15], "900 K": [0.023, 0.23, 2.2, 14]}, "third": {"300 K": [0.012, 0.12, 1.1, 6.0], "600 K": [0.011, 0.11, 1.0, 5.6], "900 K": [0.0092, 0.091, 0.87, 5.2]}}, "fermi_level_above_the_conduction_band_bottom_eV": {"300 K": [-0.08, -0.02, 0.08, 0.33], "600 K": [-0.22, -0.1, 0.05, 0.32], "900 K": [-0.38, -0.2, 0.0, 0.29]}, "conductivity_mass_in_electron_masses": {"300 K": [0.75, 0.75, 0.78, 1.1], "600 K": [0.81, 0.81, 0.84, 1.2], "900 K": [0.92, 0.92, 0.96, 1.4]}, "seebeck_mass_in_electron_masses": {"300 K": [0.92, 0.93, 0.94, 0.7], "600 K": [0.93, 0.93, 0.93, 0.71], "900 K": [0.91, 0.91, 0.91, 0.77]}, "highest_power_factor_over_relaxation_time_1e10_W_per_m_K2_s": {"300 K": 5.0, "600 K": 12, "900 K": 18}, "doping_at_that_power_factor_per_cm3": {"300 K": 7e+19, "600 K": 2e+20, "900 K": 2e+20}, "seebeck_coefficient_at_that_power_factor_microvolt_per_K": {"300 K": -136, "600 K": -151, "900 K": -169}, "gap_of_these_bands_eV": 2.41}, "ground_state": {"method": "r²SCAN", "program": "dft", "energy_above_hull_meV_per_atom": 0, "magnetic_order": "none"}, "notes_on_the_results": {"notes": ["The bands have a gap of 2.41 eV, against a gap of 2.41 eV without spin–orbit coupling.", "Within 0.3 eV of their bottom, the conduction bands have minima at Γ (one valley).", "The sums count the calculated bands' states within 1.2 eV of the band edges, with BoltzTraP2's limit on the Fermi function's argument (fd._FD_XMAX) set to 60. For the second set, our script finds the mean squared velocity at each energy in bins of 0.005 meV, on up to eight randomly shifted k-meshes.", "BoltzTraP2 interpolated the bands from 730 k-points that symmetry leaves distinct, and misses further points near the edges by about 1 meV. The crystal's lattice planes lie up to 9.9 Å apart, so each k-point near a band edge was put on a line of 12 across the zone, at right angles to those planes. As a check, the sums were repeated with lines of half as many, and with a Fourier series that is smoother from one line to the next, each time with other random shifts. That changes the given tables of Seebeck coefficients and conductivities by 2% or less, with a coefficient's size taken as at least 86 μV/K and at most 500."]}, "run_times": {"this_property": ["r²SCAN+SOC single point with band energies, 3 runs (38 atoms, 24 k-points): from 60 s (bands at 28 k-points) to 3.9 min (bands at 142 k-points) on 16 vCPUs (AMD EPYC), summing to 6.8 min.", "r²SCAN+SOC single point with band energies, 4 runs (38 atoms, 24 k-points): from 7.6 min to 23 min (both of those: bands at 117 k-points) on 16 vCPUs (Intel Xeon), summing to 56 min.", "BoltzTraP2, band interpolation and Boltzmann transport, 3 runs (38 atoms, 24 bands): from 10 s to 10 s (both of those: 730 irreducible k-points) on 4 vCPUs (AMD EPYC), summing to 30 s.", "BoltzTraP2, band interpolation and search for valleys (38 atoms, 24 bands, 267 irreducible k-points): 2 s on 4 vCPUs (AMD EPYC).", "Together these used 17 vCPU-hours."]}}